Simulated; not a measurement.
{"formula": "HfB2O5", "space_group": "P2_1/c", "property": "the elastic constants, and the bulk, shear and Young's moduli, in a hybrid", "method": {"name": "small strains in a hybrid, starting from the crystal as relaxed in PBE0", "program": "dft", "run_in": "PBE0", "as_run": ["The DFT code strained the relaxed crystal in PBE0. Its stresses are corrected for a coarse k-mesh by runs of r²SCAN."], "in_general": "The crystal is strained slightly along each independent direction, in the hybrid that relaxed it and its own magnetic order. Each cell's atoms are relaxed on a coarse k-mesh, and r²SCAN's change of stress on a fine one corrects for that, except in a magnetic or correlated insulator, or where a strain nearly closes r²SCAN's gap. The moduli are Hill's means at 0 K. The DFT code relaxes the crystal and each strained cell's atoms, and gives the stresses. Our own scripts combine them and fit the constants."}, "notes": ["The DFT code strained the relaxed crystal in PBE0. Its stresses are corrected for a coarse k-mesh by runs of r²SCAN."], "values": {"bulk_modulus_in_GPa": 241, "shear_modulus_in_GPa": 148, "Young's_modulus_in_GPa": 368}, "structure": {"cell": {"a": 4.386, "b": 6.896, "c": 8.96, "beta": 90.65}, "sites": [["Hf", "4e", 0.0008, 0.1124, 0.1708], ["B", "4e", 0.4654, 0.0874, 0.667], ["B", "4e", 0.4719, 0.7296, 0.5763], ["O", "4e", 0.2126, 0.5908, 0.82], ["O", "4e", 0.2302, 0.598, 0.5323], ["O", "4e", 0.3071, 0.1549, 0.8084], ["O", "4e", 0.3307, 0.604, 0.1503], ["O", "4e", 0.3491, 0.2223, 0.5553]], "relaxed_in": "PBE0", "starting_structure": "a calculated one from the Materials Project"}, "notes_on_the_results": {"notes": ["Elastic constants in GPa (atoms relaxed under strains of about 1%, x along a and y in the plane of a and b): C₁₁ = 422, C₁₂ = 147, C₁₃ = 110, C₂₂ = 474, C₂₃ = 158, C₃₃ = 464, C₄₄ = 160, C₅₅ = 138, C₆₆ = 133, C₁₅ = −29.2, C₂₅ = −1.9, C₃₅ = −28.8, C₄₆ = −10.4.", "A polycrystal, by Hill's mean: bulk modulus 241 GPa, shear modulus 148 GPa, Young's modulus 368 GPa, Poisson's ratio 0.25.", "Held at PBE0's lattice and not its own, and with its atoms relaxed, r²SCAN gives a bulk modulus of 242 GPa and a shear modulus of 148 GPa."]}, "run_times": {"this_calculation": ["r²SCAN relaxation in a fixed cell for the elastic constants, 9 runs (32 atoms, 72 k-points): from 22 s (5 steps) to 69 s (6 steps) on 16 vCPUs, summing to 5.5 min.", "PBE0 relaxation in a fixed cell for the elastic constants, 8 runs (32 atoms, 18 k-points): from 25 s to 59 s (both of those: 3 steps) on 16 vCPUs, summing to 5.5 min.", "r²SCAN single point for the elastic constants, 8 runs (32 atoms, 18 k-points): 6 to 7 s each on 4 vCPUs (AMD EPYC), summing to 54 s.", "r²SCAN single point for the elastic constants, 8 runs (32 atoms, 72 k-points): 6 to 20 s each on 16 vCPUs, summing to 93 s.", "Together these used 3.4 vCPU-hours."]}}